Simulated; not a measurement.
{"formula": "ThNBr", "space_group": "P4/nmm", "property": "Seebeck coefficient against doping and temperature", "of": {"carriers": "electrons"}, "method": {"name": "Boltzmann equation at a constant relaxation time, on r²SCAN's bands with spin–orbit coupling and without rVV10", "program": "The DFT code and BoltzTraP2 26.3.1", "known_error": "In our only tests with gaps over 1 eV in r²SCAN, on three oxides and TiCoSb, whose gaps reach 2.2 eV, it fell short of all 14 measured coefficients, typically by a third."}, "notes": ["BoltzTraP2 interpolated the bands from 251 k-points that symmetry leaves distinct, and misses further points near the edges by about 1 meV.", "Each mass is that of one parabolic band with as many electrons and the same conductivity or Seebeck coefficient.", "The values without an axis are for grains of all orientations side by side.", "While one sign of carrier conducts, the coefficient depends on how the relaxation time changes with energy, and not on its length. The second set of values has scattering in proportion to the density of states, which in doped crystals missed measurements by more, nearly always falling short, and sometimes had the wrong sign.", "The highest power factor is sought among the dopings of 10¹⁷ to 10²¹ per cm³ that give the coefficient the carriers' own sign, and leave the Fermi level within 0.5 eV of the gap.", "Doping only moves the Fermi level in the static crystal's bands, which is crude at 10²¹ per cm³. Phonon drag and polarons are left out, and whether the crystal can be so doped or so heated isn't calculated.", "The remaining notes are on the crystal's structure and ground state.", "The gap in r²SCAN+rVV10 is typically 20 to 30% too narrow, by our tests."], "caution": "The crystal's structure or ground state is in some doubt; see the notes after the results.", "structure": {"origin_choice": 2, "cell": {"a": 4.093, "c": 7.585}, "sites": [["Th", "2c", 0.25, 0.25, 0.1514], ["N", "2a", 0.75, 0.25, 0], ["Br", "2c", 0.25, 0.25, 0.6334]], "relaxed_in": "r²SCAN+rVV10", "starting_structure": "a calculated one from the Materials Project"}, "values": {"net_doping_per_cm3": [1e+18, 1e+19, 1e+20, 1e+21], "seebeck_coefficient_microvolt_per_K": {"300 K": [-451, -257, -96, -21], "600 K": [-543, -346, -163, -41], "900 K": [-596, -398, -208, -60]}, "seebeck_coefficient_with_scattering_by_density_of_states_microvolt_per_K": {"300 K": [-400, -210, -62, -13], "600 K": [-489, -293, -116, -21], "900 K": [-540, -343, -156, -29]}, "seebeck_coefficient_by_axis_microvolt_per_K": {"a": {"300 K": [-452, -258, -96, -24], "600 K": [-545, -348, -166, -46], "900 K": [-600, -403, -214, -65]}, "c": {"300 K": [-449, -255, -92, 9], "600 K": [-533, -336, -149, 7], "900 K": [-574, -376, -182, -5]}}, "conductivity_over_relaxation_time_1e18_per_ohm_m_s": {"300 K": [0.04, 0.4, 3.8, 27], "600 K": [0.038, 0.38, 3.6, 26], "900 K": [0.036, 0.35, 3.4, 25]}, "conductivity_over_relaxation_time_by_axis_1e18_per_ohm_m_s": {"a": {"300 K": [0.049, 0.48, 4.7, 37], "600 K": [0.046, 0.46, 4.5, 36], "900 K": [0.044, 0.44, 4.3, 35]}, "c": {"300 K": [0.023, 0.23, 2.1, 7.6], "600 K": [0.021, 0.21, 1.9, 7.4], "900 K": [0.018, 0.18, 1.7, 6.9]}}, "fermi_level_above_the_conduction_band_bottom_eV": {"300 K": [-0.07, -0.01, 0.1, 0.42], "600 K": [-0.2, -0.08, 0.08, 0.41], "900 K": [-0.35, -0.17, 0.04, 0.4]}, "conductivity_mass_in_electron_masses": {"300 K": [0.7, 0.71, 0.74, 1.0], "600 K": [0.74, 0.74, 0.77, 1.1], "900 K": [0.79, 0.8, 0.82, 1.1]}, "seebeck_mass_in_electron_masses": {"300 K": [0.72, 0.72, 0.73, 0.69], "600 K": [0.73, 0.73, 0.74, 0.69], "900 K": [0.74, 0.74, 0.74, 0.68]}, "highest_power_factor_over_relaxation_time_1e10_W_per_m_K2_s": {"300 K": 3.7, "600 K": 9.8, "900 K": 16}, "doping_at_that_power_factor_per_cm3": {"300 K": 5e+19, "600 K": 1e+20, "900 K": 2e+20}, "seebeck_coefficient_at_that_power_factor_microvolt_per_K": {"300 K": -132, "600 K": -142, "900 K": -152}, "gap_of_these_bands_eV": 2.88}, "ground_state": {"method": "r²SCAN+rVV10", "program": "dft", "energy_above_hull_meV_per_atom": 0, "magnetic_order": "none"}, "notes_on_the_results": {"notes": ["The bands have a gap of 2.88 eV, against a gap of 2.89 eV without spin–orbit coupling. r²SCAN puts empty f bands too low and filled ones too high, so these results would be unreliable if the narrow f bands of Th lay near a band edge, which this calculation doesn't tell.", "Within 0.3 eV of their bottom, the conduction bands have minima at Γ (one valley).", "The remaining notes are on the crystal's structure and ground state.", "The crystal's strongest bonds, judged by their lengths, formed layers before its relaxation, and now form a three-dimensional network."]}, "run_times": {"this_property": ["r²SCAN single point, 2 runs (6 atoms): 5 s (64 k-points) and 7 s (294 k-points) on 4 vCPUs (AMD EPYC).", "r²SCAN single point with band energies, 2 runs (6 atoms, 64 k-points): 6 s (bands at 10 k-points) and 8 s (bands at 67 k-points) on 4 vCPUs (AMD EPYC).", "r²SCAN+SOC single point with band energies (6 atoms, 64 k-points, bands at 40 k-points): 17 s on 4 vCPUs (AMD EPYC).", "r²SCAN+SOC single point with band energies, 2 runs (6 atoms, 64 k-points): 8 s (bands at 84 k-points) and 13 s (bands at 163 k-points) on 16 vCPUs (AMD EPYC).", "BoltzTraP2, band interpolation and Boltzmann transport (6 atoms, 8 bands, 251 irreducible k-points): 7 s on 4 vCPUs (Intel Xeon).", "BoltzTraP2, band interpolation and search for valleys (6 atoms, 8 bands, 251 irreducible k-points): 3 s on 4 vCPUs (Intel Xeon).", "Together these used 9.1 vCPU-minutes."]}}